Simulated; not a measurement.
{"formula": "Ag2CuAlO4", "space_group": "P2/m", "property": "electric field gradients and quadrupole couplings", "method": {"name": "r²SCAN+U (U = 3 eV on Cu)", "program": "dft", "known_error": "In our tests on 74 crystals, none a known magnet or with a U, 83 quadrupole couplings lay typically 10% from the measured ones, but small ones can be far off, and in four salts with nearly degenerate d orbitals Fe's Mössbauer splittings were mostly 1.6 to 3 times too large."}, "notes": ["The gradients are for atoms at rest. Vzz is the tensor's principal value of largest size. A coupling is the size of eQVzz/h, for the isotope's tabulated quadrupole moment Q (Stone, IAEA, INDC(NDS)-0833, 2021). A site's number counts its element's sites in the structure's order.", "The gradients are those of the magnetic state, whose order, uneven filling of the orbitals or slight distortion can give a site a gradient or an asymmetry that the structure's symmetry forbids. Where it makes a site's atoms differ, the largest is given. An NQR line leaves out the hyperfine field of that order, which would split it.", "The remaining notes are on the crystal's structure and ground state.", "In our tests on ten oxides and oxychlorides of divalent Cu, the gap in r²SCAN with a U missed measured ones by 0.4 eV on average, and was from 1.0 too narrow to 0.4 too wide.", "r²SCAN+U can choose the wrong magnetic order, or give one to a crystal that really has none.", "Where Cu is beyond divalent, the gap and the moments can be false: r²SCAN with a U gave both to LaCuO₃, whose films are paramagnetic metals (Wang et al., arXiv:2504.07369, 2025)."], "caution": "Some of these results are doubtful; see the notes after them.", "structure": {"cell": {"a": 5.069, "b": 2.918, "c": 6.365, "beta": 105.39}, "sites": [["Ag", "1a", 0, 0, 0], ["Ag", "1e", 0.5, 0.5, 0], ["Cu", "1f", 0, 0.5, 0.5], ["Al", "1g", 0.5, 0, 0.5], ["O", "2m", 0.1268, 0, 0.3389], ["O", "2n", 0.3993, 0.5, 0.66]], "relaxed_in": "r²SCAN+U (U = 3 eV on Cu)", "starting_structure": "a calculated one, made by putting other elements into a structure from the Materials Project or the Crystallography Open Database and relaxing it with the learned potential PET-OMat"}, "values": {"sites": {"Ag1": {"Vzz_1e21_V_per_m2": -17.2, "asymmetry": 0.03}, "Ag2": {"Vzz_1e21_V_per_m2": -17.7, "asymmetry": 0.1}, "Cu": {"Vzz_1e21_V_per_m2": -0.75, "asymmetry": 0.06, "Vzz_axis": "at 89° to its shortest bond (to O)", "isotope": "63Cu", "quadrupole_coupling_size_MHz": 4.01, "highest_NQR_line_MHz": 2.01}, "Al": {"Vzz_1e21_V_per_m2": 1.05, "asymmetry": 0.2, "isotope": "27Al", "quadrupole_coupling_size_MHz": 3.73, "highest_NQR_line_MHz": 1.11}, "O1": {"Vzz_1e21_V_per_m2": 4.39, "asymmetry": 0.91, "isotope": "17O", "quadrupole_coupling_size_MHz": 2.72, "highest_NQR_line_MHz": 0.73}, "O2": {"Vzz_1e21_V_per_m2": 5.04, "asymmetry": 0.58, "isotope": "17O", "quadrupole_coupling_size_MHz": 3.12, "highest_NQR_line_MHz": 0.884}}}, "ground_state": {"method": "r²SCAN+U", "program": "dft", "energy_above_hull_meV_per_atom": 9, "magnetic_order": "antiferromagnetic"}, "notes_on_the_results": {"notes": ["By Löwdin's projections, Cu's d orbitals hold 9.09 electrons, and dxy + dx²−y² − (dxz + dyz)/2 − dz² is −0.05, with z along the axis of Vzz. These counts move charge from anions to cations, so they compare only between sites with like neighbours, and to about 0.03 electron. A positive imbalance makes Vzz more positive, but uneven p orbitals, which aren't counted, often outweigh it.", "Where the asymmetry is near 1, Vzz's sign and axis say little."]}, "run_times": {"this_property": ["r²SCAN+U single point with electric field gradients (16 atoms, 480 k-points, spin-polarised): 71 s on 16 vCPUs (AMD EPYC).", "r²SCAN+U single point (16 atoms, 480 k-points, spin-polarised): 1.8 min on 16 vCPUs (AMD EPYC).", "Together these used 47 vCPU-minutes."]}}